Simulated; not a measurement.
{"formula": "Sr4AgIn12", "space_group": "Im-3m", "property": "relaxed structure and formation energy", "method": {"name": "r²SCAN", "program": "dft", "known_error": "On alloys and other crystals with few anions or none in our tests, it missed measured formation enthalpies by 0.05 eV per atom and volumes by 1.5% on average. Its competing phases and elements may have used any of our builds. Put on one zero, their energies agreed within 0.13 meV per atom in nine of ten, but about one magnetic run in fifty ended in another state."}, "notes": ["A learned potential took the relaxation's first steps, and DFT finished it. No distortion of lower symmetry was looked for, except any that an order of spins or orbitals brings, so the crystal may be unstable against one.", "The hull is built from a list of measured and predicted phases of these elements, in the same method. Most of those were relaxed by a learned potential and then loosely by DFT, which in a few left the potential's cell as it was.", "In our tests the cohesive energies of 22 transition metals missed by 0.4 eV per atom on average, and a compound carries its elements' errors in proportion.", "The states at the Fermi level are averaged over about 0.1 eV.", "A label such as In1 counts that element's sites, in the structure's order.", "The formation energy is relative to fcc Sr (ferromagnetic in r²SCAN, unlike the real metal; the moments lower that metal by about 8 meV per Sr atom), fcc Ag and tetragonal In.", "Our list of phases has no other structure of this formula, so none was compared."], "structure": {"cell": {"a": 9.788}, "sites": [["Sr", "8c", 0.25, 0.25, 0.25], ["Ag", "2a", 0, 0, 0], ["In", "12d", 0.25, 0, 0.5], ["In", "12e", 0.294, 0, 0]], "relaxed_in": "r²SCAN", "before_relaxation": {"source": "a calculated one from the Alexandria database", "space_group": "Im-3m", "cell": {"a": 9.858}, "sites": [["Sr", "8c", 0.25, 0.25, 0.25], ["Ag", "2a", 0, 0, 0], ["In", "12d", 0.25, 0, 0.5], ["In", "12e", 0.2925, 0, 0]]}}, "values": {"formation_energy_eV_per_atom": -0.4, "energy_above_hull_meV_per_atom": 66, "cohesive_energy_eV_per_atom": 2.68, "band_gap_eV": 0.0, "states_at_fermi_level_per_eV_per_atom": 0.48, "unenhanced_sommerfeld_coefficient_mJ_per_K2_per_mol_of_atoms": 1.13, "density_g_per_cm3": 6.5, "volume_Å3_per_atom": 27.58, "magnetic_order": "none", "dimensions_of_bonding": 3, "is_polar": false, "nearest_neighbours_Å": {"Ag–In": 2.88, "In–In": 3.17, "Sr–In": 3.46}, "neighbours": {"Sr": "12 In (6 at 3.46 and 6 at 3.49 Å) [cuboctahedron]", "Ag": "6 In at 2.88 Å [octahedron]", "In1": "8 In (4 at 3.17 and 4 at 3.46 Å) and 4 Sr at 3.46 Å [cuboctahedron]", "In2": "1 Ag at 2.88 Å, 4 In at 3.17 Å and 4 Sr at 3.49 Å"}, "lowest_mixture_of_other_formulas": [{"formula": "SrIn4", "space_group": "I4/mmm", "share_of_atoms": 0.441, "formation_energy_eV_per_atom": -0.407, "structure_is_from": "the Materials Project"}, {"formula": "SrAgIn3", "space_group": "I4mm", "share_of_atoms": 0.294, "formation_energy_eV_per_atom": -0.415, "structure_is_by_analogy": true}, {"formula": "SrIn2", "space_group": "P6_3/mmc", "share_of_atoms": 0.265, "formation_energy_eV_per_atom": -0.621, "structure_is_from": "the Materials Project"}], "energy_above_that_mixture_meV_per_atom": 66}, "notes_on_the_results": {"notes": ["No moments survive from a start with parallel spins."]}, "run_times": {"relaxation_and_ground_state": ["The learned potential PET-MAD, first guess at the structure, which DFT may not use (17 atoms): 11 s on 4 vCPUs (AMD EPYC).", "r²SCAN single point, 4 runs (17 atoms): from 12 s (5×5×5 k-mesh, light settings) to 21 s (5×5×5 k-mesh, spin-polarised, light settings) on 4 vCPUs (AMD EPYC), summing to 65 s.", "r²SCAN relaxation (17 atoms, 5×5×5 k-mesh, 4 steps): 10 s on 16 vCPUs (AMD EPYC).", "r²SCAN single point with band energies (17 atoms, 5×5×5 k-mesh, bands at 29 k-points): 12 s on 16 vCPUs (AMD EPYC).", "Together these used 11 vCPU-minutes."]}}